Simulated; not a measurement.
{"material": "amorphous Al₅₈B₄₂ oxynitride with 24% N", "family": "silicate glasses and oxynitrides", "design": {"base": "B", "second": "Al", "second_percent": 58, "third": null, "third_percent": 0, "fourth": null, "fourth_percent": 0, "nitrogen": 24}, "nominal_atomic_percent": {"Al": 24.79, "B": 17.95, "N": 13.74, "O": 43.51}, "method": "One cell of this glass, which learned potentials quenched from the melt and DFT then relaxed. One cell's values scatter about the glass's. Springs kept the hot anions from pairing. So fast a quench leaves more disorder than a real glass has, and the composition may really crystallise or unmix. VASP then calculated the cells in r²SCAN+rVV10 at one k-point, without spin. A cell counts as relaxed if no force is over 0.15 eV/Å. A learned potential proposes how the ions follow a strain or a field, and directions in which it slides are pinned. That can leave one cell's modulus a fifth too high. The moduli are Voigt's averages, an upper bound. Neighbours are counted within 1.32 times the cation's usual distance to its three nearest anions, and their means are over the cations. The mean bond length averages each kind of bond's median. The formation energy is from the elements' crystals and molecules, whose runs had their own cutoff and k-meshes, with no correction. The electrons' responses are plain r²SCAN's. The spectrum is of independent electrons on a finer mesh, with the empty bands raised by HSE06's shift. Tauc's line is fitted where α is 30,000 to 200,000 per cm, and no gap is given where it ends well below the cells' lowest transitions. The index is at 633 nm, from ε∞ in a finite field, with that spectrum's dispersion.", "check_against_measurements": {"summary": "Against measurements on dense films and bulk glasses of oxides and oxynitrides, this method's mean error, and its root-mean-square error in a change, were: density 1% low and 5% (45 cases); Young's modulus 18% low and 21% (29 cases); index 1% high and 3% (34 cases); dielectric constant κ 3% low and 37% (76 cases); Tauc gap 13% low and 23% (31 cases, and 1 with no value). Over amorphous materials of all sorts, they were 1% high and 2% for 50 bond lengths, and 1% high and 13% for 53 coordination numbers. No formation energy or thermal conductivity was compared.", "properties": {"density": {"bar": "met", "least_change_taken_as_resolved": "12%"}, "Young's modulus": {"bar": "missed, with an error in a change of 21% (23% among films), against a bar of 11% and 64% for predicting no change", "least_change_taken_as_resolved": "26%"}, "refractive index": {"bar": "missed, with an error in a change of 4.1% among films, against a bar of 3.5% and 19% for predicting no change", "least_change_taken_as_resolved": "7%"}, "dielectric constant κ": {"bar": "missed, with an error in a change of 37% (45% among films), against a bar of 15% and 90% for predicting no change", "least_change_taken_as_resolved": "57%"}, "Tauc gap": {"bar": "missed, with an error in a change of 23%, against a bar of 9% and 39% for predicting no change", "least_change_taken_as_resolved": "26%"}, "mean bond length": {"bar": "missed, with an error in a change of 2.7% among films, against a bar of 2% and 22% for predicting no change", "least_change_taken_as_resolved": "4%"}, "mean coordination number": {"bar": "missed, with an error in a change of 13% (15% among films), against a bar of 10% and 69% for predicting no change", "least_change_taken_as_resolved": "17%"}}}, "atoms_in_the_cell": {"Al": 24, "B": 17, "N": 13, "O": 42}, "density_g_per_cm3": 2.794, "youngs_modulus_gpa": 123.599, "mean_coordination": 3.854, "mean_bond_length_angstrom": 1.691, "formation_energy_ev_per_atom": -2.471, "static_dielectric_constant": 7.989, "refractive_index": 1.727, "tauc_gap_ev": 5.208, "bulk_modulus_gpa": 86.919, "shear_modulus_gpa": 48.931, "electronic_dielectric_constant": 2.925, "hse06_gap_between_levels_at_gamma_ev": 4.552, "failures": [], "structure_from_the_learned_potential": {"cubic_cell_side_angstrom": 10.006, "positions_angstrom": {"Al": [[1.036, 1.306, 5.841], [0.249, 5.657, 3.409], [3.415, 7.879, 6.239], [6.031, 4.382, 0.49], [1.266, 5.486, 5.874], [9.186, 7.551, 8.699], [7.456, 0.375, 9.002], [2.187, 9.776, 1.251], [9.428, 8.682, 2.958], [9.538, 2.676, 2.863], [8.224, 2.925, 8.907], [3.351, 6.485, 0.96], [6.363, 8.043, 7.214], [5.448, 2.877, 3.685], [8.152, 6.687, 5.619], [8.502, 5.319, 1.18], [9.983, 0.945, 0.677], [6.584, 9.526, 4.368], [7.169, 0.805, 2.122], [5.982, 5.742, 2.804], [1.675, 9.594, 8.144], [6.187, 1.785, 6.594], [4.188, 5.592, 7.815], [6.97, 7.553, 0.144]], "B": [[1.645, 1.386, 2.947], [2.004, 3.133, 1.401], [4.325, 7.708, 3.586], [9.971, 3.354, 6.971], [8.416, 1.937, 5.309], [2.04, 6.974, 8.23], [3.555, 0.713, 6.703], [2.758, 4.176, 3.687], [3.832, 3.602, 0.257], [9.87, 8.734, 6.027], [4.432, 3.732, 5.659], [6.659, 4.736, 5.511], [6.863, 5.684, 7.926], [5.146, 1.394, 0.326], [0.39, 6.678, 1.215], [2.524, 3.2, 6.809], [4.388, 9.029, 0.467]], "N": [[9.58, 6.972, 2.367], [2.162, 6.668, 6.853], [5.935, 3.451, 5.497], [7.271, 5.377, 6.611], [3.824, 3.564, 4.357], [3.203, 9.419, 7.181], [7.375, 6.929, 8.45], [6.874, 6.133, 1.277], [4.962, 2.761, 0.193], [1.235, 3.819, 6.586], [2.504, 1.748, 6.794], [3.745, 4.023, 6.885], [1.047, 2.148, 1.791]], "O": [[6.917, 2.093, 8.128], [7.476, 0.967, 5.554], [5.924, 3.997, 2.413], [2.501, 3.244, 0.137], [0.92, 1.64, 4.101], [6.452, 0.839, 0.492], [4.154, 0.395, 0.41], [9.811, 8.736, 4.689], [8.655, 1.598, 1.808], [4.198, 4.924, 0.548], [9.282, 7.758, 6.811], [6.833, 5.6, 4.379], [5.798, 5.07, 8.61], [9.631, 6.314, 0.057], [8.983, 1.349, 9.27], [9.68, 5.878, 5.065], [3.047, 6.461, 9.046], [9.488, 4.395, 2.418], [2.667, 0.558, 2.77], [8.461, 2.715, 4.245], [9.459, 2.125, 6.306], [7.797, 3.947, 0.229], [4.748, 0.991, 6.074], [9.247, 3.894, 7.925], [6.002, 1.225, 3.347], [4.362, 6.598, 2.627], [2.583, 3.901, 2.357], [5.437, 8.325, 0.143], [4.864, 7.074, 6.979], [0.441, 9.538, 1.79], [7.798, 9.398, 3.002], [3.246, 8.375, 0.93], [3.358, 7.717, 4.514], [1.669, 6.331, 1.374], [8.301, 8.835, 9.773], [5.344, 8.574, 3.528], [1.824, 5.11, 4.166], [0.512, 9.781, 6.689], [7.051, 8.164, 5.536], [6.483, 9.643, 7.792], [1.087, 7.913, 8.71], [1.462, 0.362, 9.707]]}}, "structure_relaxed_by_dft": {"cubic_cell_side_angstrom": 10.005, "positions_angstrom": {"Al": [[0.977, 1.392, 5.884], [0.313, 5.68, 3.378], [3.398, 7.875, 6.246], [6.039, 4.375, 0.481], [1.282, 5.488, 5.853], [9.189, 7.536, 8.687], [7.526, 0.336, 9.11], [2.221, 9.771, 1.278], [9.426, 8.687, 2.939], [9.558, 2.687, 2.906], [8.219, 2.898, 8.928], [3.335, 6.451, 0.941], [6.385, 7.96, 7.186], [5.42, 2.9, 3.7], [8.18, 6.758, 5.494], [8.518, 5.288, 1.186], [0.037, 0.973, 0.71], [6.546, 9.524, 4.281], [7.198, 0.858, 2.143], [6.008, 5.744, 2.778], [1.657, 9.635, 8.145], [6.257, 1.124, 6.878], [4.227, 5.562, 7.842], [6.971, 7.534, 0.15]], "B": [[1.662, 1.394, 2.995], [2.041, 3.144, 1.405], [4.322, 7.684, 3.555], [9.892, 3.41, 6.978], [8.318, 1.965, 5.318], [2.012, 6.994, 8.216], [3.511, 0.738, 6.737], [2.772, 4.104, 3.689], [3.835, 3.585, 0.208], [9.844, 8.763, 6.029], [4.42, 3.748, 5.643], [6.656, 4.887, 5.432], [6.901, 5.696, 7.89], [5.151, 1.384, 0.35], [0.392, 6.679, 1.183], [2.487, 3.23, 6.829], [4.399, 9.003, 0.49]], "N": [[9.594, 6.985, 2.337], [2.082, 6.73, 6.836], [5.862, 3.721, 5.34], [7.265, 5.525, 6.54], [3.723, 3.376, 4.388], [3.188, 9.425, 7.184], [7.378, 6.936, 8.464], [6.883, 6.102, 1.243], [4.969, 2.743, 0.168], [1.176, 3.825, 6.598], [2.458, 1.765, 6.859], [3.694, 4.074, 6.853], [1.094, 2.166, 1.833]], "O": [[6.948, 1.992, 8.18], [7.443, 0.921, 5.546], [5.871, 4.009, 2.398], [2.497, 3.238, 0.113], [0.879, 1.65, 4.129], [6.465, 0.823, 0.526], [4.164, 0.379, 0.467], [9.743, 8.724, 4.687], [8.698, 1.609, 1.822], [4.21, 4.92, 0.463], [9.235, 7.803, 6.818], [6.969, 5.753, 4.279], [5.857, 5.024, 8.57], [9.623, 6.284, 0.032], [9.036, 1.346, 9.3], [9.719, 5.92, 5.03], [3.036, 6.468, 9.018], [9.515, 4.397, 2.432], [2.662, 0.535, 2.825], [8.395, 2.7, 4.227], [9.366, 2.177, 6.318], [7.801, 3.895, 0.27], [4.729, 1.037, 6.138], [9.158, 3.94, 7.934], [6.006, 1.24, 3.352], [4.365, 6.566, 2.605], [2.651, 3.937, 2.32], [5.444, 8.32, 0.105], [4.84, 7.073, 7.003], [0.465, 9.547, 1.803], [7.791, 9.401, 2.964], [3.257, 8.345, 0.953], [3.39, 7.674, 4.521], [1.663, 6.289, 1.37], [8.31, 8.819, 9.792], [5.306, 8.591, 3.443], [1.85, 5.076, 4.164], [0.49, 9.823, 6.677], [7.001, 8.228, 5.51], [6.531, 9.605, 7.809], [1.065, 7.944, 8.727], [1.504, 0.373, 9.733]]}}, "run_times": ["melt and quench on the learned potential PET-MAD-S 1.6 (with VASP's single points, to correct its pressure), 6 runs (96 to 103 atoms): 4,920 to 7,022 s each on 4 vCPUs (AMD EPYC).", "r²SCAN+rVV10 relaxation in VASP, 6 runs (96 to 103 atoms): 177 to 453 s each on 16 vCPUs (AMD EPYC, Intel Xeon).", "r²SCAN response to a field in VASP, 4 runs (96 to 98 atoms): 392 to 632 s each on 16 vCPUs (AMD EPYC, Intel Xeon).", "r²SCAN+rVV10 force constants in VASP, 4 runs (96 to 98 atoms): 321 to 579 s each on 16 vCPUs (AMD EPYC).", "r²SCAN+rVV10 elastic constants in VASP, 6 runs (96 to 103 atoms): 442 to 840 s each on 16 vCPUs (AMD EPYC, Intel Xeon).", "HSE06 levels in VASP, 4 runs (96 to 98 atoms): 77 to 129 s each on 16 vCPUs (AMD EPYC, Intel Xeon).", "r²SCAN optical spectrum in VASP, 4 runs (96 to 98 atoms): 283 to 598 s each on 16 vCPUs (AMD EPYC, Intel Xeon)."]}